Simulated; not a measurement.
{"series": "Ions by the loss of OH from MCl4(OH), in the gas", "what_changes": "the central atom, M", "about": "These values are gathered from the members' own records, and the series may have further members that aren't given here. A pair of members is compared in the methods that have both. The methods disagree on it if two put it in opposite orders, each by more than any stated margin, and it's otherwise too close to tell if one is within that margin. Signs are counted likewise. A percentage is null where the mean size is within the margin. Agreement between methods doesn't show that they're right.", "quantities": [{"quantity": "the threshold at 0 K of dissociative attachment, with the electron on what is lost, in eV", "methods_and_checks": ["A threshold is the least energy that an electron has to bring for the parts at rest, with no barrier or resonance calculated, and a negative one means that the step gives out energy. Single points in PySCF, in a triple-zeta basis with diffuse functions (quadruple zeta for CCSD(T)), on ωB97X-D3(BJ) structures, with a shared spin–orbit shift and, unless the value is vertical, zero-point energy. A member may never have been made. Each ion has the lowest form that any start reached. Other isomers weren't searched for, and may lie lower. Thresholds of attachment aren't checked against measurements."], "members": [{"member": "e⁻ + TaCl4(OH) → TaCl4 + OH⁻", "ωB97M-V": 2.57, "PBE0-D3(BJ)": 2.69, "r²SCAN-D4": 2.8, "B2GP-PLYP-D3(BJ)": 2.7, "CCSD(T)": 2.6}, {"member": "e⁻ + MoCl4(OH) → MoCl4 + OH⁻", "ωB97M-V": 0.69, "PBE0-D3(BJ)": 0.85, "r²SCAN-D4": 1.04, "B2GP-PLYP-D3(BJ)": 0.88, "CCSD(T)": 0.79}, {"member": "e⁻ + WCl4(OH) → WCl4 + OH⁻", "ωB97M-V": 1.75, "PBE0-D3(BJ)": 1.88, "r²SCAN-D4": 1.99, "B2GP-PLYP-D3(BJ)": 1.87, "CCSD(T)": 1.76}], "agreement": {"margin": 0.05, "all methods": {"on_each_member's_sign": {"agree": 3, "disagree": 0}, "on_each_pair's_order": {"agree": 3, "disagree": 0}}, "PBE0-D3(BJ) against ωB97M-V": {"on_each_member's_sign": {"agree": 3, "disagree": 0}, "on_each_pair's_order": {"agree": 3, "disagree": 0}, "mean_difference": 0.137, "mean_absolute_difference_as_percent_of_the_mean_size": 8.2, "mean_absolute_difference_in_changes_between_members_as_percent_of_their_mean_size": 2.1}, "r²SCAN-D4 against ωB97M-V": {"on_each_member's_sign": {"agree": 3, "disagree": 0}, "on_each_pair's_order": {"agree": 3, "disagree": 0}, "mean_difference": 0.273, "mean_absolute_difference_as_percent_of_the_mean_size": 16.4, "mean_absolute_difference_in_changes_between_members_as_percent_of_their_mean_size": 6.4}, "B2GP-PLYP-D3(BJ) against ωB97M-V": {"on_each_member's_sign": {"agree": 3, "disagree": 0}, "on_each_pair's_order": {"agree": 3, "disagree": 0}, "mean_difference": 0.147, "mean_absolute_difference_as_percent_of_the_mean_size": 8.8, "mean_absolute_difference_in_changes_between_members_as_percent_of_their_mean_size": 3.7}, "CCSD(T) against ωB97M-V": {"on_each_member's_sign": {"agree": 3, "disagree": 0}, "on_each_pair's_order": {"agree": 3, "disagree": 0}, "mean_difference": 0.0467, "mean_absolute_difference_as_percent_of_the_mean_size": 2.8, "mean_absolute_difference_in_changes_between_members_as_percent_of_their_mean_size": 4.8}}}, {"quantity": "the threshold at 0 K of dissociative ionisation, in eV", "methods_and_checks": ["A threshold is the least energy that an electron has to bring for the parts at rest, with no barrier or resonance calculated, and a negative one means that the step gives out energy. Single points in PySCF, in a triple-zeta basis with diffuse functions (quadruple zeta for CCSD(T)), on ωB97X-D3(BJ) structures, with a shared spin–orbit shift and, unless the value is vertical, zero-point energy. A member may never have been made. Each ion has the lowest form that any start reached. Other isomers weren't searched for, and may lie lower. The check that follows covers only the members that are marked as within it. On 16 measured thresholds of dissociative ionisation (of halomethanes, three hydrides and three carbonyls), ωB97M-V is off by a mean of 0.25 eV (2.1%), which passes the limit of 3% that was set beforehand, as do its trends."], "members": [{"member": "e⁻ + TaCl4(OH) → TaCl4⁺ + OH + 2 e⁻", "ωB97M-V": 11.54, "PBE0-D3(BJ)": 11.4, "r²SCAN-D4": 11.43, "B2GP-PLYP-D3(BJ)": 11.46, "CCSD(T)": 11.52}, {"member": "e⁻ + MoCl4(OH) → MoCl4⁺ + OH + 2 e⁻", "ωB97M-V": 11.36, "PBE0-D3(BJ)": 11.23, "r²SCAN-D4": 11.27, "B2GP-PLYP-D3(BJ)": 11.22, "CCSD(T)": 11.36}, {"member": "e⁻ + WCl4(OH) → WCl4⁺ + OH + 2 e⁻", "ωB97M-V": 11.71, "PBE0-D3(BJ)": 11.55, "r²SCAN-D4": 11.56, "B2GP-PLYP-D3(BJ)": 11.58, "CCSD(T)": 11.67}], "agreement": {"margin": 0.05, "all methods": {"on_each_member's_sign": {"agree": 3, "disagree": 0}, "on_each_pair's_order": {"agree": 3, "disagree": 0}}, "PBE0-D3(BJ) against ωB97M-V": {"on_each_member's_sign": {"agree": 3, "disagree": 0}, "on_each_pair's_order": {"agree": 3, "disagree": 0}, "mean_difference": -0.143, "mean_absolute_difference_as_percent_of_the_mean_size": 1.2, "mean_absolute_difference_in_changes_between_members_as_percent_of_their_mean_size": 8.6}, "r²SCAN-D4 against ωB97M-V": {"on_each_member's_sign": {"agree": 3, "disagree": 0}, "on_each_pair's_order": {"agree": 3, "disagree": 0}, "mean_difference": -0.117, "mean_absolute_difference_as_percent_of_the_mean_size": 1.0, "mean_absolute_difference_in_changes_between_members_as_percent_of_their_mean_size": 17.1}, "B2GP-PLYP-D3(BJ) against ωB97M-V": {"on_each_member's_sign": {"agree": 3, "disagree": 0}, "on_each_pair's_order": {"agree": 3, "disagree": 0}, "mean_difference": -0.117, "mean_absolute_difference_as_percent_of_the_mean_size": 1.0, "mean_absolute_difference_in_changes_between_members_as_percent_of_their_mean_size": 17.1}, "CCSD(T) against ωB97M-V": {"on_each_member's_sign": {"agree": 3, "disagree": 0}, "on_each_pair's_order": {"agree": 3, "disagree": 0}, "mean_difference": -0.02, "mean_absolute_difference_as_percent_of_the_mean_size": 0.2, "mean_absolute_difference_in_changes_between_members_as_percent_of_their_mean_size": 11.4}}}, {"quantity": "the threshold at 0 K of dissociative attachment, with the electron on what remains, in eV", "methods_and_checks": ["A threshold is the least energy that an electron has to bring for the parts at rest, with no barrier or resonance calculated, and a negative one means that the step gives out energy. Single points in PySCF, in a triple-zeta basis with diffuse functions (quadruple zeta for CCSD(T)), on ωB97X-D3(BJ) structures, with a shared spin–orbit shift and, unless the value is vertical, zero-point energy. A member may never have been made. Each ion has the lowest form that any start reached. Other isomers weren't searched for, and may lie lower. Thresholds of attachment aren't checked against measurements."], "members": [{"member": "e⁻ + TaCl4(OH) → TaCl4⁻ + OH", "note": "The singlet of TaCl4⁻ lies too close to its triplet to be sure of its spin.", "ωB97M-V": 2.36, "PBE0-D3(BJ)": 2.48, "r²SCAN-D4": 2.71, "B2GP-PLYP-D3(BJ)": 2.69, "CCSD(T)": 2.56}, {"member": "e⁻ + MoCl4(OH) → MoCl4⁻ + OH", "note": "CCSD(T) is unsure, since its triples move it by 0.81 eV for this value.", "ωB97M-V": -0.53, "PBE0-D3(BJ)": -0.26, "r²SCAN-D4": 0.15, "B2GP-PLYP-D3(BJ)": -0.05, "CCSD(T)": -0.26}, {"member": "e⁻ + WCl4(OH) → WCl4⁻ + OH", "ωB97M-V": 1.15, "PBE0-D3(BJ)": 1.33, "r²SCAN-D4": 1.64, "B2GP-PLYP-D3(BJ)": 1.51, "CCSD(T)": 1.28}], "agreement": {"margin": 0.05, "all methods": {"on_each_member's_sign": {"agree": 2, "disagree": 1}, "on_each_pair's_order": {"agree": 3, "disagree": 0}}, "PBE0-D3(BJ) against ωB97M-V": {"on_each_member's_sign": {"agree": 3, "disagree": 0}, "on_each_pair's_order": {"agree": 3, "disagree": 0}, "mean_difference": 0.19, "mean_absolute_difference_as_percent_of_the_mean_size": 14.1, "mean_absolute_difference_in_changes_between_members_as_percent_of_their_mean_size": 5.2}, "r²SCAN-D4 against ωB97M-V": {"on_each_member's_sign": {"agree": 2, "disagree": 1}, "on_each_pair's_order": {"agree": 3, "disagree": 0}, "mean_difference": 0.507, "mean_absolute_difference_as_percent_of_the_mean_size": 37.6, "mean_absolute_difference_in_changes_between_members_as_percent_of_their_mean_size": 11.4}, "B2GP-PLYP-D3(BJ) against ωB97M-V": {"on_each_member's_sign": {"agree": 2, "disagree": 0, "too_close_to_tell": 1}, "on_each_pair's_order": {"agree": 3, "disagree": 0}, "mean_difference": 0.39, "mean_absolute_difference_as_percent_of_the_mean_size": 29.0, "mean_absolute_difference_in_changes_between_members_as_percent_of_their_mean_size": 5.2}, "CCSD(T) against ωB97M-V": {"on_each_member's_sign": {"agree": 3, "disagree": 0}, "on_each_pair's_order": {"agree": 3, "disagree": 0}, "mean_difference": 0.2, "mean_absolute_difference_as_percent_of_the_mean_size": 14.9, "mean_absolute_difference_in_changes_between_members_as_percent_of_their_mean_size": 4.8}}}]}